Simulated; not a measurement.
{"formula": "C3H7NO2", "space_group": "Pna2_1", "property": "refractive index and optical absorption", "method": {"name": "r²SCAN+rVV10 by independent particles, moved to HSE06's gap, without excitons, local fields, phonons or spin–orbit coupling", "program": "dft", "known_error": "In our tests on three crystals of molecules or rare-gas atoms the refractive index was 6 to 9% too high, partly because their relaxed cells are denser than the measured ones."}, "notes": ["The onsets rest on HSE06's gap, which is too narrow in such crystals, and leave out excitons, which lower a real edge and so take back much of that error, or reverse it. In our two tests, that gap lay 0.3 and 0.4 eV above the measured edge of absorption.", "The remaining notes are on the crystal's structure and ground state.", "In a crystal of molecules, the gap in r²SCAN+rVV10 was typically 35 to 45% narrower than by G₀W₀ in our tests."], "values": {"refractive_index_at_long_wavelengths": 1.58, "electronic_permittivity": 2.51, "refractive_index_at_589_nm": 1.6, "refractive_index_at_589_nm_by_polarisation": {"along a": 1.57, "along b": 1.63, "along c": 1.59}, "birefringence_at_long_wavelengths": 0.056, "birefringence_at_589_nm": 0.06, "abbe_number": 67, "onset_of_direct_absorption_at_1_per_μm_eV": 7.04, "onset_above_band_gap_eV": 0.11, "onset_of_direct_absorption_at_10_per_μm_eV": 7.86, "direct_absorption_at_589_nm_per_μm": 0, "efficiency_of_an_ideal_solar_cell_0.5_μm_thick_by_direct_absorption_percent": 0.0}, "structure": {"cell": {"a": 11.773, "b": 5.852, "c": 5.81}, "sites": [["C", "4a", 0.0902, -0.0022, 0], ["C", "4a", 0.1442, 0.3031, 0.2864], ["C", "4a", 0.1637, 0.2071, 0.0443], ["H", "4a", 0.0003, 0.0434, 0.0039], ["H", "4a", 0.0566, 0.4434, 0.8813], ["H", "4a", 0.106, 0.8661, 0.1286], ["H", "4a", 0.1095, 0.9271, 0.8305], ["H", "4a", 0.1516, 0.3166, 0.7042], ["H", "4a", 0.1963, 0.5188, 0.8928], ["H", "4a", 0.2535, 0.1631, 0.0249], ["O", "4a", 0.0896, 0.4843, 0.3084], ["O", "4a", 0.1856, 0.1856, 0.4494], ["N", "4a", 0.1391, 0.3848, 0.8693]], "relaxed_in": "r²SCAN+rVV10", "starting_structure": "a measured one from the Crystallography Open Database"}, "ground_state": {"method": "r²SCAN+rVV10", "program": "dft", "energy_above_hull_meV_per_atom": 75, "magnetic_order": "none"}, "notes_on_the_results": {"notes": ["Every transition is moved up by 1.36 eV, which makes the least direct gap 6.95 eV, as in HSE06. The band gap in HSE06 is 6.93 eV, and without phonons nothing is absorbed between the two.", "The transition across r²SCAN+rVV10's least direct gap, at Γ, is weak: its Kane energy 2|p|²/m is 0.07 eV, as a mean over polarisations (0.00 along a, 0.00 along b and 0.22 along c). The first transition at that point whose mean Kane energy is 1 eV or more lies 0.99 eV higher.", "The polarisations' onsets lie close together: their spread, from where one reaches 1 per μm to where all do, is 0.07 eV.", "Up to 14 eV, the mean ε₂, smoothed by 0.1 eV, has 5 peaks, of which the lowest in energy and the most prominent are 4.6 at 8.1 eV, 1.7 at 9.8 eV, 2.5 at 10.6 eV and 3.2 at 13.5 eV.", "The remaining notes are on the crystal's structure and ground state.", "Its volume ends 5% smaller than in the measured structure from which it began. The calculation leaves out thermal and zero-point expansion."]}, "run_times": {"this_property": ["HSE06 single point with band energies (52 atoms, 18 k-points, bands at 8 k-points): 34 s on 16 vCPUs (Intel Xeon).", "r²SCAN+rVV10 single point with independent-particle optics (52 atoms, 48 k-points, 24-point k-mesh for the optics, 187 bands, k·p interpolation between the k-points): 29 s on 16 vCPUs (AMD EPYC).", "r²SCAN+rVV10 single point with independent-particle optics (52 atoms, 48 k-points, 1 k-point for the optics, 83 empty bands): 33 s on 16 vCPUs (Intel Xeon).", "Together these used 26 vCPU-minutes."]}}